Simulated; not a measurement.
{"series": "Capture at the levels of v_As in zinc-blende AlAs", "what_changes": "the charge", "about": "These values are gathered from the members' own records, and the series may have further members that aren't given here. A pair of members is compared in the methods that have both. The methods disagree on it if two put it in opposite orders, each by more than any stated margin, and it's otherwise too close to tell if one is within that margin. Signs are counted likewise. A percentage is null where the mean size is within the margin. Agreement between methods doesn't show that they're right.", "quantities": [{"quantity": "the level above the valence band, in eV", "methods_and_checks": ["DFT, in supercells of 120 to 224 sites, with the screened hybrid HSE06, r²SCAN with 1/ε∞ of exact exchange (DD-r²SCAN), the middle-range hybrid HISS and plain r²SCAN. Each has its own band edges and its own curves, along the line between the two charges' minima. A small v is a vacancy. HSE06's levels passed their lab check, missing 55 measured ones, mostly in Si, Ge and GaN, by 0.13 eV on average (10% of the gap), while HISS's and r²SCAN's failed it. HSE06's differences within a host missed by 0.14 eV, nearly their own mean size, its only three in oxides were about 0.4 eV too shallow, and no gate oxide or silicon nitride was checked."], "members": [{"member": "(+3/+2)", "note": "+2 is never the stable charge. Its own record has further notes.", "HSE06": 0.46, "DD-r²SCAN": 0.48, "HISS": 0.67, "r²SCAN": 0.13}, {"member": "(+2/+1)", "note": "+2 is never the stable charge. Its own record has further notes. It's outside the gap in r²SCAN.", "DD-r²SCAN": 0.36, "HISS": 0.5, "r²SCAN": 0.0}, {"member": "(+1/0)", "note": "0 is never the stable charge. Its own record has further notes.", "HSE06": 1.37, "DD-r²SCAN": 1.48, "HISS": 1.69, "r²SCAN": 1.14}, {"member": "(0/-1)", "note": "0 is never the stable charge.", "HSE06": 1.2, "DD-r²SCAN": 1.42, "HISS": 1.5, "r²SCAN": 1.1}]}, {"quantity": "the mean of the two charges' relaxation energies, in eV", "methods_and_checks": ["DFT, in supercells of 120 to 224 sites, with the screened hybrid HSE06, r²SCAN with 1/ε∞ of exact exchange (DD-r²SCAN), the middle-range hybrid HISS and plain r²SCAN. Each has its own band edges and its own curves, along the line between the two charges' minima. A small v is a vacancy. These missed their lab check: 20 in HSE06, mostly in GaN, were too large by 0.17 eV on average (53% of their mean), as an offset and not a factor, though changes within a host were good to 28%."], "members": [{"member": "(+3/+2)", "note": "+2 is never the stable charge. Its own record has further notes.", "HSE06": 0.52, "r²SCAN": 0.5}, {"member": "(+2/+1)", "note": "+2 is never the stable charge. Its own record has further notes. HSE06's and r²SCAN's rest on an extended curve.", "HSE06": 0.69, "DD-r²SCAN": 0.66, "HISS": 0.69, "r²SCAN": 0.61}, {"member": "(+1/0)", "note": "0 is never the stable charge. Its own record has further notes.", "HSE06": 0.55, "DD-r²SCAN": 0.54, "HISS": 0.58, "r²SCAN": 0.51}, {"member": "(0/-1)", "note": "0 is never the stable charge.", "HSE06": 0.51, "DD-r²SCAN": 0.57, "HISS": 0.61, "r²SCAN": 0.51}]}, {"quantity": "the classical barrier to capturing an electron, in eV, where the level is in the gap and the curves give one under 2.5", "methods_and_checks": ["DFT, in supercells of 120 to 224 sites, with the screened hybrid HSE06, r²SCAN with 1/ε∞ of exact exchange (DD-r²SCAN), the middle-range hybrid HISS and plain r²SCAN. Each has its own band edges and its own curves, along the line between the two charges' minima. A small v is a vacancy. These missed their lab check: half of 16 in HSE06 were 0.12 to 2.3 eV where the measured activation energy is under 0.09, so a high one doesn't show that the real capture is slow."], "members": [{"member": "(+3/+2)", "note": "+2 is never the stable charge. Its own record has further notes. HSE06's is not found, as the level stops moving."}, {"member": "(+2/+1)", "note": "+2 is never the stable charge. Its own record has further notes. HSE06's is not found, as the level stops moving."}, {"member": "(+1/0)", "note": "0 is never the stable charge. Its own record has further notes. HSE06's, DD-r²SCAN's, HISS's and r²SCAN's rest on an extended curve.", "HSE06": 0.02, "DD-r²SCAN": 0.06, "HISS": 0.01, "r²SCAN": 0.02}, {"member": "(0/-1)", "note": "0 is never the stable charge. r²SCAN's rests on an extended curve.", "HSE06": 0.05, "DD-r²SCAN": 0.05, "HISS": 0.03, "r²SCAN": 0.01}], "agreement": {"margin": 0.03, "all methods": {"on_each_member's_sign": {"agree": 0, "disagree": 0}, "on_each_pair's_order": {"agree": 0, "disagree": 0}}, "DD-r²SCAN against HSE06": {"on_each_member's_sign": {"disagree": 0}, "on_each_pair's_order": {"agree": 0, "disagree": 0}, "mean_difference": 0.02, "mean_absolute_difference_as_percent_of_the_mean_size": 57.1, "mean_absolute_difference_in_changes_between_members_as_percent_of_their_mean_size": 133.3}, "HISS against HSE06": {"on_each_member's_sign": {"agree": 0, "disagree": 0}, "on_each_pair's_order": {"agree": 0, "disagree": 0}, "mean_difference": -0.015, "mean_absolute_difference_as_percent_of_the_mean_size": 42.9, "mean_absolute_difference_in_changes_between_members_as_percent_of_their_mean_size": 33.3}, "r²SCAN against HSE06": {"on_each_member's_sign": {"agree": 0, "disagree": 0}, "on_each_pair's_order": {"agree": 0, "disagree": 0}, "mean_difference": -0.02, "mean_absolute_difference_as_percent_of_the_mean_size": 57.1, "mean_absolute_difference_in_changes_between_members_as_percent_of_their_mean_size": 133.3}}}, {"quantity": "the classical barrier to capturing a hole, in eV, where the level is in the gap and the curves give one under 2.5", "methods_and_checks": ["DFT, in supercells of 120 to 224 sites, with the screened hybrid HSE06, r²SCAN with 1/ε∞ of exact exchange (DD-r²SCAN), the middle-range hybrid HISS and plain r²SCAN. Each has its own band edges and its own curves, along the line between the two charges' minima. A small v is a vacancy. These missed their lab check: half of 16 in HSE06 were 0.12 to 2.3 eV where the measured activation energy is under 0.09, so a high one doesn't show that the real capture is slow."], "members": [{"member": "(+3/+2)", "note": "+2 is never the stable charge. Its own record has further notes.", "HSE06": 0.01, "DD-r²SCAN": 0.01, "HISS": 0.0, "r²SCAN": 0.08}, {"member": "(+2/+1)", "note": "+2 is never the stable charge. Its own record has further notes.", "DD-r²SCAN": 0.04, "HISS": 0.02}, {"member": "(+1/0)", "note": "0 is never the stable charge. Its own record has further notes. HSE06's, HISS's and r²SCAN's rest on an extended curve."}, {"member": "(0/-1)", "note": "0 is never the stable charge. HSE06's, HISS's and r²SCAN's rest on an extended curve."}]}]}